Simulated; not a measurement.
{"series": "added Br, on bare Al(100)", "what_changes": "the coverage", "about": "These values are gathered from the members' own records, and the series may have further members that aren't given here. A pair of members is compared in the methods that have both. The methods disagree on it if two put it in opposite orders, each by more than any stated margin, and it's otherwise too close to tell if one is within that margin. Signs are counted likewise. A percentage is null where the mean size is within the margin. Agreement between methods doesn't show that they're right.", "quantities": [{"quantity": "the mean energy of 1/2 Br₂(g) → Br(surface), in eV", "methods_and_checks": ["r²SCAN+rVV10, on the lowest structures that a search on learned potentials and DFT's relaxations found. A mean or a change counts from the starting surface. RPBE and rev-vdW-DF2 are single points on the r²SCAN+rVV10 structures and lattice, and of those only rev-vdW-DF2 has dispersion. The cell keeps the untreated lattice, so a modified layer can be strained. Energies have no zero-point, thermal or spin–orbit terms, and none is a barrier. Against measurements, r²SCAN+rVV10 overbound atoms on metals by a mean 12% of their bonds (28% for halogens), where RPBE erred by 5%, and its shifts of levels were off by 38%. Both missed our marks."], "members": [{"member": "0.8 per nm², or 1/16 for each (1×1) cell of the unreconstructed face", "note": "The added atoms lie on the surface, and break none of its back bonds.", "r²SCAN+rVV10": -1.87, "RPBE": -1.41, "rev-vdW-DF2": -1.75}, {"member": "3.1 per nm², or 1/4 for each (1×1) cell of the unreconstructed face", "note": "Back bonds broken in the cell: 13. Added atoms that lie beneath a neighbour: 0. Atoms other than H, N, O, S and halogens that lie over 1.2 Å from the starting places that they best match: 2 Al (up to 4.8 Å; 2 lifted by over 1.5 Å, and at most 1.6). New bonds among the surface's own atoms: 6 Al–Al.", "r²SCAN+rVV10": -2.04, "RPBE": -1.61, "rev-vdW-DF2": -1.86}, {"member": "6.3 per nm², or 1/2 for each (1×1) cell of the unreconstructed face", "note": "Back bonds broken in the cell: 34. Added atoms that lie beneath a neighbour: 0. Atoms other than H, N, O, S and halogens that lie over 1.2 Å from the starting places that they best match: 8 Al (up to 2.5 Å; 4 lifted by over 1.5 Å, and at most 1.5). With so many moved, another matching of the atoms could give far fewer broken and new bonds. New bonds among the surface's own atoms: 16 Al–Al.", "r²SCAN+rVV10": -2.03, "RPBE": -1.57, "rev-vdW-DF2": -1.9}, {"member": "9.4 per nm², or 3/4 for each (1×1) cell of the unreconstructed face", "note": "Back bonds broken in the cell: 27. Added atoms that lie beneath a neighbour: 4. Atoms other than H, N, O, S and halogens that lie over 1.2 Å from the starting places that they best match: 4 Al (up to 4.7 Å; 4 lifted by over 1.5 Å, and at most 4.0). New bonds among the surface's own atoms: 4 Al–Al.", "r²SCAN+rVV10": -1.98, "RPBE": -1.5, "rev-vdW-DF2": -1.83}, {"member": "12.6 per nm², or 1 for each (1×1) cell of the unreconstructed face", "note": "Back bonds broken in the cell: 40. Added atoms that lie beneath a neighbour: 4. Atoms other than H, N, O, S and halogens that lie over 1.2 Å from the starting places that they best match: 6 Al (up to 4.9 Å; 6 lifted by over 1.5 Å, and at most 3.9). New bonds among the surface's own atoms: 6 Al–Al.", "r²SCAN+rVV10": -1.95, "RPBE": -1.4, "rev-vdW-DF2": -1.78}, {"member": "18.9 per nm², or 3/2 for each (1×1) cell of the unreconstructed face", "note": "Back bonds broken in the cell: 50. Added atoms that lie beneath a neighbour: 11. Atoms other than H, N, O, S and halogens that lie over 1.2 Å from the starting places that they best match: 9 Al (up to 7.5 Å; 6 lifted by over 1.5 Å, and at most 7.4). With so many moved, another matching of the atoms could give far fewer broken and new bonds. New bonds among the surface's own atoms: 4 Al–Al. Its own record lists a doubt.", "r²SCAN+rVV10": -1.92, "RPBE": -1.45, "rev-vdW-DF2": -1.77}], "agreement": {"margin": 0.03, "all methods": {"on_each_member's_sign": {"agree": 6, "disagree": 0}, "on_each_pair's_order": {"agree": 9, "disagree": 1, "too_close_to_tell": 5}}, "RPBE against r²SCAN+rVV10": {"on_each_member's_sign": {"agree": 6, "disagree": 0}, "on_each_pair's_order": {"agree": 11, "disagree": 0, "too_close_to_tell": 4}, "mean_difference": 0.475, "mean_absolute_difference_as_percent_of_the_mean_size": 24.2, "mean_absolute_difference_in_changes_between_members_as_percent_of_their_mean_size": 55.4}, "rev-vdW-DF2 against r²SCAN+rVV10": {"on_each_member's_sign": {"agree": 6, "disagree": 0}, "on_each_pair's_order": {"agree": 9, "disagree": 0, "too_close_to_tell": 6}, "mean_difference": 0.15, "mean_absolute_difference_as_percent_of_the_mean_size": 7.6, "mean_absolute_difference_in_changes_between_members_as_percent_of_their_mean_size": 34.7}}}, {"quantity": "the change of the work function, in eV", "methods_and_checks": [{"for": ["0.8 per nm², or 1/16 for each (1×1) cell of the unreconstructed face"], "about": "r²SCAN+rVV10, on the lowest structures that a search on learned potentials and DFT's relaxations found. A mean or a change counts from the starting surface. RPBE and rev-vdW-DF2 are single points on the r²SCAN+rVV10 structures and lattice, and of those only rev-vdW-DF2 has dispersion. The cell keeps the untreated lattice, so a modified layer can be strained. Energies have no zero-point, thermal or spin–orbit terms, and none is a barrier. Against measurements, r²SCAN+rVV10 overbound atoms on metals by a mean 12% of their bonds (28% for halogens), where RPBE erred by 5%, and its shifts of levels were off by 38%. Both missed our marks."}, {"for": ["3.1 per nm², or 1/4 for each (1×1) cell of the unreconstructed face", "6.3 per nm², or 1/2 for each (1×1) cell of the unreconstructed face", "9.4 per nm², or 3/4 for each (1×1) cell of the unreconstructed face", "12.6 per nm², or 1 for each (1×1) cell of the unreconstructed face", "18.9 per nm², or 3/2 for each (1×1) cell of the unreconstructed face"], "about": "r²SCAN+rVV10, on the lowest structures that a search on learned potentials and DFT's relaxations found. A mean or a change counts from the starting surface. RPBE and rev-vdW-DF2 are single points on the r²SCAN+rVV10 structures and lattice, and of those only rev-vdW-DF2 has dispersion. The cell keeps the untreated lattice, so a modified layer can be strained. Energies have no zero-point, thermal or spin–orbit terms, and none is a barrier. Against measurements, r²SCAN+rVV10 overbound atoms on metals by a mean 12% of their bonds (28% for halogens), where RPBE erred by 5%, and its shifts of levels were off by 38%. Both missed our marks. A rebuilt layer's shift of levels depends on the structure that its search ended in, which all the methods share. In 76 such layers a second search moved it by a mean 22% (0.24 eV) in r²SCAN+rVV10, and by up to 2 eV, with a change of sign. It moved 78 plain overlayers' shifts by a mean 4%, and seven of those by 0.05 to 0.5 eV."}], "members": [{"member": "0.8 per nm², or 1/16 for each (1×1) cell of the unreconstructed face", "r²SCAN+rVV10": 0.04, "RPBE": 0.05, "rev-vdW-DF2": 0.06}, {"member": "3.1 per nm², or 1/4 for each (1×1) cell of the unreconstructed face", "r²SCAN+rVV10": 0.63, "RPBE": 0.63, "rev-vdW-DF2": 0.64}, {"member": "6.3 per nm², or 1/2 for each (1×1) cell of the unreconstructed face", "r²SCAN+rVV10": 1.17, "RPBE": 1.14, "rev-vdW-DF2": 1.15}, {"member": "9.4 per nm², or 3/4 for each (1×1) cell of the unreconstructed face", "r²SCAN+rVV10": 1.01, "RPBE": 1.01, "rev-vdW-DF2": 1.04}, {"member": "12.6 per nm², or 1 for each (1×1) cell of the unreconstructed face", "r²SCAN+rVV10": 1.05, "RPBE": 1.02, "rev-vdW-DF2": 1.05}, {"member": "18.9 per nm², or 3/2 for each (1×1) cell of the unreconstructed face", "note": "Its own record lists a doubt.", "RPBE": 1.27, "rev-vdW-DF2": 1.28}]}, {"quantity": "the energy to take off AlBr(g), in eV", "methods_and_checks": ["r²SCAN+rVV10. Each value is one local removal from the lowest structure that a search found, with ligands from within 5 Å. What stays behind was only relaxed, so a value is an upper bound, and can jump by several eV between members with the atom that was within reach and how well its hole heals. All the methods share those structures, so their agreement doesn't make such a jump a trend in etching. None has been checked against a measurement. RPBE and rev-vdW-DF2 are single points on the r²SCAN+rVV10 structures and lattice, and of those only rev-vdW-DF2 has dispersion. The cell keeps the untreated lattice, so a modified layer can be strained. Energies have no zero-point, thermal or spin–orbit terms, and none is a barrier."], "members": [{"member": "0.8 per nm², or 1/16 for each (1×1) cell of the unreconstructed face", "note": "Bonds cut: 8 Al–Al and 2 Al–Br. It had none of its 1 ligand, and took 1 from other atoms.", "r²SCAN+rVV10": 2.52, "RPBE": 1.63, "rev-vdW-DF2": 2.03}, {"member": "3.1 per nm², or 1/4 for each (1×1) cell of the unreconstructed face", "note": "Bonds cut: 4 Al–Al. It had 1 of its 1 ligand already.", "r²SCAN+rVV10": 2.37, "RPBE": 1.58, "rev-vdW-DF2": 1.84}, {"member": "6.3 per nm², or 1/2 for each (1×1) cell of the unreconstructed face", "note": "Bonds cut: 5 Al–Al. It had 1 of its 1 ligand already.", "r²SCAN+rVV10": 2.56, "RPBE": 1.54, "rev-vdW-DF2": 2.0}, {"member": "9.4 per nm², or 3/4 for each (1×1) cell of the unreconstructed face", "note": "Bonds cut: 2 Al–Al and 2 Al–Br. It had 1 of its 1 ligand already.", "r²SCAN+rVV10": 2.33, "RPBE": 1.39, "rev-vdW-DF2": 1.88}, {"member": "12.6 per nm², or 1 for each (1×1) cell of the unreconstructed face", "note": "Bonds cut: 4 Al–Al and 2 Al–Br. It had 1 of its 1 ligand, but by the net change it left 1 of those behind, and took 1 from other atoms.", "r²SCAN+rVV10": 1.85, "RPBE": 0.37, "rev-vdW-DF2": 1.29}, {"member": "18.9 per nm², or 3/2 for each (1×1) cell of the unreconstructed face", "note": "Bonds cut: 3 Al–Br. It had 1 of its 1 ligand already. Its own record lists a doubt.", "RPBE": 0.36, "rev-vdW-DF2": 1.64}]}, {"quantity": "the energy to take off AlBr₃(g), in eV", "methods_and_checks": ["r²SCAN+rVV10. Each value is one local removal from the lowest structure that a search found, with ligands from within 5 Å. What stays behind was only relaxed, so a value is an upper bound, and can jump by several eV between members with the atom that was within reach and how well its hole heals. All the methods share those structures, so their agreement doesn't make such a jump a trend in etching. None has been checked against a measurement. RPBE and rev-vdW-DF2 are single points on the r²SCAN+rVV10 structures and lattice, and of those only rev-vdW-DF2 has dispersion. The cell keeps the untreated lattice, so a modified layer can be strained. Energies have no zero-point, thermal or spin–orbit terms, and none is a barrier."], "members": [{"member": "3.1 per nm², or 1/4 for each (1×1) cell of the unreconstructed face", "note": "Bonds cut: 4 Al–Al and 4 Al–Br. It had 1 of its 3 ligands, and took 2 from other atoms.", "r²SCAN+rVV10": 1.87, "RPBE": 0.73, "rev-vdW-DF2": 1.59}, {"member": "6.3 per nm², or 1/2 for each (1×1) cell of the unreconstructed face", "note": "Bonds cut: 5 Al–Al and 3 Al–Br. It had 1 of its 3 ligands, and took 2 from other atoms. With the rest in its lowest known form it would be 1.48 eV in r²SCAN+rVV10.", "r²SCAN+rVV10": 1.79, "RPBE": 0.67, "rev-vdW-DF2": 1.73}, {"member": "9.4 per nm², or 3/4 for each (1×1) cell of the unreconstructed face", "note": "Bonds cut: 2 Al–Br. It had 3 of its 3 ligands already.", "r²SCAN+rVV10": 1.06, "RPBE": -0.14, "rev-vdW-DF2": 1.02}, {"member": "12.6 per nm², or 1 for each (1×1) cell of the unreconstructed face", "note": "Bonds cut: 1 Al–Br. It had 3 of its 3 ligands already.", "r²SCAN+rVV10": 0.87, "RPBE": -1.11, "rev-vdW-DF2": 0.7}, {"member": "18.9 per nm², or 3/2 for each (1×1) cell of the unreconstructed face", "note": "Bonds cut: 1 Al–Br. It had 3 of its 3 ligands already. Its own record lists a doubt.", "RPBE": -0.15, "rev-vdW-DF2": 0.91}]}]}